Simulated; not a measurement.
{"formula": "Ti3CrB4", "space_group": "Pm", "property": "Bader charges", "method": {"name": "r²SCAN, with Bader's analysis of the density", "program": "our DFT code", "known_error": "In our tests on over 100 crystals, our DFT code's and VASP's mean charges of an element differed by 0.01 e in the median, and by about 0.3 e at most, in perchlorates, where our DFT code's match a calculation with all the electrons."}, "notes": ["Sites are numbered by element in the order of the structure's list, and are given only where an element's atoms differ by 0.05 e or more.", "A Bader charge is not an oxidation state: in a salt it's usually smaller, and in an alloy it also counts how the atoms share the space.", "Our own script averages the atoms' charges, and gives any maximum of the density on a bond between two like atoms of a non-metal or metalloid to those atoms.", "Electrons between the atoms, as in an electride, count as an atom's unless the density has a maximum there.", "The remaining notes are on the crystal's structure and ground state.", "r²SCAN puts the magnetic metals Cr, Fe and Co too low in energy beside many of their compounds, so one that has been made can seem unstable, most of all where that element is among its competing phases.", "r²SCAN can give a metal moments that are too large, or that the real one lacks, and can choose the wrong order."], "caution": "The crystal's structure or ground state is in some doubt; see the notes after the results.", "values": {"mean_charges_e": {"Ti": 1.39, "Cr": 0.62, "B": -1.2}, "charges_of_unlike_sites_e": {"Ti1": 1.41, "Ti2": 1.41, "Ti3": 1.34, "B1": -1.13, "B2": -1.15, "B3": -1.21, "B4": -1.28}, "mean_basin_volumes_Å3": {"Ti": 9.1, "Cr": 10.8, "B": 10.3}}, "structure": {"cell": {"a": 4.464, "b": 3.006, "c": 5.926, "beta": 91.2}, "sites": [["Ti", "1a", 0, 0, 0], ["Ti", "1a", 0.2567, 0, 0.4888], ["Ti", "1b", 0.5048, 0.5, 0.8437], ["Cr", "1b", 0.7552, 0.5, 0.3492], ["B", "1a", 0.491, 0, 0.1443], ["B", "1a", 0.7731, 0, 0.629], ["B", "1b", 0.2897, 0.5, 0.2002], ["B", "1b", 0.9773, 0.5, 0.692]], "relaxed_in": "r²SCAN", "starting_structure": "a guess, made by putting other elements into another crystal's structure, and relaxing or resizing it with learned potentials"}, "ground_state": {"method": "r²SCAN", "program": "our DFT code", "energy_above_hull_meV_per_atom": 73, "magnetic_order": "ferromagnetic", "kind_of_order_is_decided_in_this_method": false}, "notes_on_the_results": {"notes": ["The remaining notes are on the crystal's structure and ground state.", "The magnetic order is undecided, since the lowest states are too close to rank with confidence."]}, "run_times": {"this_property": ["Our DFT code, r²SCAN single point with Bader charges (8 atoms, 1,056 k-points, spin-polarised): 86 s on 16 vCPUs (Intel Xeon)."]}}